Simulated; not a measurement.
{"formula": "Fe3Ge", "space_group": "Pm-3m", "property": "a calculation that gave no result", "of": {"calculation": "a search for hops corrected by DFT", "settings": {"ion": "Fe", "by": "interstitial", "directions": 3}}, "method": {"name": "a search for hops corrected by DFT, for the crystal as relaxed in r²SCAN", "program": "UPET 0.3.1, and the DFT code"}, "notes": ["The remaining notes are on the crystal's structure and ground state.", "r²SCAN can give a metal moments that are too large, or that the real one lacks, and can choose the wrong order."], "structure": {"cell": {"a": 3.663}, "sites": [["Fe", "3c", 0, 0.5, 0.5], ["Ge", "1a", 0, 0, 0]], "relaxed_in": "r²SCAN", "starting_structure": "a calculated one from the Materials Project"}, "ground_state": {"method": "r²SCAN", "program": "dft", "energy_above_hull_meV_per_atom": 0, "magnetic_order": "ferromagnetic"}, "notes_on_the_results": {"notes": ["No barrier is given for interstitial Fe in all three directions, since one candidate hop's saddle wasn't reached or wasn't sought, and the learned potential's rough energy halfway along it, 1.09 eV in this supercell, leaves open that this hop gives a lower path, once 0.26 eV is allowed for that energy's error. The search ran in the learned potential PET-OMat, in a supercell of 64 atoms that repeats every 10.4 Å, with the crystal's lattice held. The interstitial is neutral, since the crystal is a metal. As the potential relaxes it in this supercell, without DFT, the interstitial can rest in several forms. Form A is a pair of Fe atoms 1.97 Å apart that share one Fe site. Form B, which is 0.43 eV higher, is a pair of Fe atoms 1.95 Å apart that share one Fe site. In r²SCAN, form A is the lowest, and form B is 0.82 eV higher. Energies are counted from the interstitial's lowest form, and the potential's values, in the same supercell, are in brackets. Those values, all of the potential's other figures below and the lengths of the hops come from structures that the potential relaxed and DFT didn't. The interstitial's hops calculated in r²SCAN are one from form B to form B, in which 3 atoms move together, by 1.20, 0.98 and 0.98 Å, with its saddle at 1.03 eV (0.69); one from form A to form B, in which 3 atoms move together, by 2.24, 0.99 and 0.98 Å, at 1.06 eV (1.02); one from form A to form A, in which the interstitial only turns in place, 2 atoms moving by 1.39 and 1.39 Å, at 1.06 eV (1.02). The potential's own energies, on structures that it relaxed and DFT didn't, give 0.69 eV in this supercell. Taken as they stand, DFT's give a path in all three directions at 1.03 eV. That figure is at best an upper limit, and doesn't count as a value. For such a defect a potential can be much farther from DFT than for a simple ion in a salt. In the supercell the potential has 0.30 eV for the saddle that limits its own easiest path, and on the same structures, with no atom moved, a second potential, MACE-MPA-0, has 0.23 eV."]}, "run_times": {"this_calculation": ["The learned potential PET-OMat, relaxations and nudged elastic bands for an interstitial's hops, then single points of the smaller cell in MACE-MPA-0 (65 atoms, at least 7 paths, minima and saddles relaxed again with 257 atoms): 13 min on 16 vCPUs (AMD EPYC).", "The learned potential PET-OMat, finite-difference Hessian to precondition DFT's steps, 5 runs (65 atoms): 33 to 60 s each on 4 vCPUs, summing to 3.7 min.", "r²SCAN single point, 17 runs (65 atoms, 4×4×4 k-mesh, spin-polarised): 1.8 to 7.4 min each on 16 vCPUs (AMD EPYC), summing to 70 min.", "r²SCAN single point, 3 runs (65 atoms, 4×4×4 k-mesh, spin-polarised): 4.9 to 5.1 min each on 16 vCPUs (AMD EPYC), summing to 15 min.", "Together these used 26 vCPU-hours."]}}